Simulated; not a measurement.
{"formula": "NdAlGe2O7", "space_group": "P2_1/c", "property": "refractive index and optical absorption", "method": {"name": "r²SCAN by independent particles, moved to HSE06's gap, without excitons, local fields, phonons or spin–orbit coupling", "program": "our DFT code", "known_error": "We have no test with 4f electrons held in the core, and in our tests on 54 other crystals with direct gaps over 1.2 eV, it missed the refractive index measured below the gap by 3% on average."}, "notes": ["The 4f electrons of Nd are held in the core, so every transition from or to them is missing, and the real crystal can absorb light below these onsets.", "The remaining notes are on the crystal's structure and ground state.", "Nd is calculated as trivalent, with its 4f electrons held in the core, so their moment and levels are left out. Its PAW file is pslibrary's, regenerated with an added f projector that was set by agreement with VASP.", "The gap in r²SCAN is usually too narrow, but the 4f levels that are left out, above all Pr's and Tb's, can really lie inside a wide gap, and make the real one narrower still."], "values": {"refractive_index_at_long_wavelengths": 1.8, "electronic_permittivity": 3.24, "refractive_index_at_589_nm": 1.82, "refractive_index_at_589_nm_by_polarisation": {"at 56° from a": 1.8, "at 28° from c": 1.81, "along b": 1.85}, "birefringence_at_long_wavelengths": 0.051, "birefringence_at_589_nm": 0.053, "abbe_number": 54, "onset_of_direct_absorption_at_1_per_μm_eV": 5.8, "onset_above_band_gap_eV": 0.43, "onset_of_direct_absorption_at_10_per_μm_eV": 6.63, "direct_absorption_at_589_nm_per_μm": 0, "efficiency_of_an_ideal_solar_cell_0.5_μm_thick_by_direct_absorption_percent": 0.0}, "structure": {"cell": {"a": 7.238, "b": 6.536, "c": 12.754, "beta": 117.55}, "sites": [["Nd", "4e", 0.2363, 0.1473, 0.4741], ["Al", "4e", 0.2133, 0.103, 0.7301], ["Ge", "4e", 0.2093, 0.6571, 0.4508], ["Ge", "4e", 0.3018, 0.59, 0.7197], ["O", "4e", 0.0046, 0.6622, 0.9149], ["O", "4e", 0.1606, 0.6814, 0.1873], ["O", "4e", 0.2023, 0.051, 0.8644], ["O", "4e", 0.2237, 0.1156, 0.277], ["O", "4e", 0.2473, 0.5026, 0.5736], ["O", "4e", 0.407, 0.6763, 0.9761], ["O", "4e", 0.4283, 0.1216, 0.6979]], "relaxed_in": "r²SCAN", "starting_structure": "a calculated one from the Materials Project"}, "ground_state": {"method": "r²SCAN", "program": "our DFT code", "energy_above_hull_meV_per_atom": 0, "magnetic_order_without_4f_moments": "none"}, "notes_on_the_results": {"notes": ["Every transition is moved up by 1.16 eV, which makes the least direct gap 5.66 eV, as in HSE06. The band gap in HSE06 is 5.37 eV, and without phonons nothing is absorbed between the two.", "The transition across r²SCAN's least direct gap, at Γ, is allowed: its Kane energy 2|p|²/m is 1.05 eV, as a mean over polarisations. That is summed over the 2 transitions within about 0.03 eV of the lowest.", "Some polarisation reaches 1 per μm at 5.67 eV, and at 5.88 eV all of them do, a spread of 0.21 eV. The first polarisation lies at 45° from c and the last along b, 90° apart.", "Up to 13 eV, the mean ε₂, smoothed by 0.1 eV, has a peak of 4.2 at 9.8 eV.", "The onsets share the error of HSE06's gap. In our tests on crystals other than halides to which it gave 4 to 6 eV, HSE06 missed 14 measured band gaps by 0.4 eV on average, nearly always too narrow, and 28 edges of absorption by as much, either way."]}, "run_times": {"this_property": ["Our DFT code, HSE06 single point with band energies (44 atoms, 12 k-points, bands at 6 k-points): 6.8 min on 16 vCPUs (AMD EPYC).", "Our DFT code, r²SCAN single point with independent-particle optics (44 atoms, 36 k-points, 18-point k-mesh for the optics, 308 bands, k·p interpolation between the k-points): 57 s on 16 vCPUs (AMD EPYC).", "Our DFT code, r²SCAN single point with independent-particle optics (44 atoms, 36 k-points, 1 k-point for the optics, 98 empty bands): 31 s on 16 vCPUs (Intel Xeon).", "Together these used 2.2 vCPU-hours."]}}